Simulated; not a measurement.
{"formula": "Cr2NiPt9", "space_group": "P4/mmm", "property": "orbital make-up of the electronic states", "method": {"name": "r²SCAN, with Löwdin's projections of the states", "program": "our DFT code", "known_error": "In our tests on 61 crystals, our DFT code and VASP agreed within 0.05 eV on a centre and 1 point on a share nine times in ten, but another choice of orbitals often changes a share by 10 to 60% of itself, and typically moves a centre by 0.1 eV, or by 0.3 for an early metal's d and 0.7 for a metal's p."}, "notes": ["Our DFT code projects the states on free atoms' orbitals, made orthogonal by Löwdin's method, and our own script averages over energy, so counts and shares are approximate.", "A shell's centre is the mean energy of the middle 80% of its filled states, over all its element's atoms, and its marks are the means around their 10% and 90% points. Its count includes its share of the bonds, so a formally empty shell has one too.", "Energies are from the Fermi level, and states are counted down to −12 eV, or −17 for Cr 3d. A shell may have gaps between its marks, so its centre is a mean and needn't be a level. Weight in a distant band can pull a mark far out, and the centre too.", "Densities of states are of both spins, and are converged to about 5%, except beside narrow peaks and in dips. Those at the Fermi level are averaged over about 0.1 eV, so beside a steep edge they take in its tail.", "The rest of the states lies in shells that aren't named, such as most elements' outer s, or in no orbital, as between the atoms. Most metals' empty p shells aren't projected on, so their neighbours' counts and shares take in part of that weight.", "These states are calculated without spin–orbit coupling, which would split Pt 5d.", "The remaining notes are on the crystal's structure and ground state.", "r²SCAN puts the magnetic metals Cr, Fe and Co too low in energy beside many of their compounds, so one that has been made can seem unstable, most of all where that element is among its competing phases.", "r²SCAN can give a metal moments that are too large, or that the real one lacks, and can choose the wrong order."], "values": {"filled_shells": {"Cr 3d": {"electrons_per_atom": 4.9, "centre_eV": -2.24, "lower_mark_eV": -5.4, "upper_mark_eV": -0.4}, "Ni 3d": {"electrons_per_atom": 8.7, "centre_eV": -1.97, "lower_mark_eV": -4.1, "upper_mark_eV": -0.5}, "Pt 5d": {"electrons_per_atom": 8.9, "centre_eV": -3.67, "lower_mark_eV": -6.1, "upper_mark_eV": -1.0}}, "states_at_the_fermi_level_per_eV_per_atom": 1.24, "mean_states_per_eV_per_atom_in_ranges_from_the_fermi_level": {"−1.5 to 0 eV": 1.16, "−0.3 to 0 eV": 1.19, "0 to 0.3 eV": 1.19, "0 to 1.5 eV": 0.55}, "shares_at_the_fermi_level_percent": {"Pt 5d": 65, "Cr 3d": 17, "Ni 3d": 13, "the rest": 6}, "states_at_the_fermi_level_per_eV_per_atom_of_its_element": {"Cr 3d": 1.24, "Ni 3d": 1.87, "Pt 5d": 1.07}}, "structure": {"cell": {"a": 3.889, "c": 11.636}, "sites": [["Cr", "2g", 0, 0, 0.3304], ["Ni", "1a", 0, 0, 0], ["Pt", "1c", 0.5, 0.5, 0], ["Pt", "2e", 0, 0.5, 0.5], ["Pt", "2h", 0.5, 0.5, 0.3319], ["Pt", "4i", 0, 0.5, 0.1642]], "relaxed_in": "r²SCAN", "starting_structure": "a calculated one from the Alexandria database"}, "ground_state": {"method": "r²SCAN", "program": "our DFT code", "energy_above_hull_meV_per_atom": 6, "magnetic_order": "antiferromagnetic"}, "notes_on_the_results": {"notes": ["Within 1.5 eV of the Fermi level the density of states, per eV and atom and averaged over about 0.1 eV, is highest (1.35) at −1.35 eV. Within 1.5 eV of the Fermi level it is lowest (0.12) at the upper end of that range."]}, "run_times": {"this_property": ["Our DFT code, r²SCAN single point with density of states (24 atoms, 7×7×7 k-mesh, 12×12×12 k-mesh for the density of states, spin-polarised): 3.4 min on 16 vCPUs (AMD EPYC)."]}}